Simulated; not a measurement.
{"material": "amorphous SiO₂/largely crystalline HfO₂ with an oxide layer of 75% Ta and 25% Dy", "family": "dipole layers between amorphous silica and largely crystalline hafnia", "design": {"dopant": "Dy", "codopant": "Ta", "share": 75}, "added_cations_1e14_per_cm2": {"Dy": 1.81, "Ta": 5.44}, "method": "Learned potentials made this structure. NEP89 quenched the two films, and PET-MAD relaxed them, and then, with every mass set to 25 u, melted the middle of the stack at 5000 K, held it at 3200 K for 4.5 ps, cooled it to 1400 K in 9 ps and then to 100 K, and relaxed it. r²SCAN in our DFT code at 500 eV (PAW, Γ point, dipole correction) then relaxed it for up to 12 steps, towards 0.12 eV/Å. Atoms tagged 0 stayed where the potentials put them, and those tagged 2 moved as one body. The undoped stacks' and crystalline oxides' values were calculated beforehand in our DFT code, with the same PAW files. A threshold shift is the vacuum step of a blank, which is the same stack with a layer of HfO₂, less this stack's. The learned potential is poor for open 4f shells, so it melted Y in place of Dy, and only the DFT relaxation tells the two apart. There Dy is trivalent, with its 4f electrons held in the core, so their levels are left out of the gap.", "check_against_measurements": "This method missed its check: for six elements, differences between mean shifts were 0.32 V off, where 0.25 was allowed and predicting no change gives 0.44. That supports a large change's direction, and not its size. The other quantities are unchecked. Measured with Dy alone, in other stacks: about −0.25 V from a 1 nm cap, of which an unknown share reached the interface (Van Elshocht et al., Journal of Vacuum Science and Technology B 27, 209, 2009).", "limits": "There is no silicon channel, gate metal or fixed charge, and the layer was put at the interface by hand. The potentials have no explicit long-range electrostatics. PET-MAD's energies favour large dipoles more than r²SCAN's do, so it probably exaggerates differences between layers. The slab's free faces can set its gap. The melt's height is fixed by an assumed volume for each oxide, which the added thickness mostly repeats.", "note": "This is one small glass. Its step scatters from glass to glass by 0.6 to 1.2 V, depending on the layer, so only the mean of many is a prediction. A state's shares are as our DFT code divides it among the atoms, and another division would give other shares.", "caution": "Some of these results are doubtful; see the notes after them.", "zero_of_the_shifts": "The blank only adds HfO₂ to HfO₂, which should shift nothing, yet its vacuum step lies 0.26 ± 0.05 V from that of the stack with no layer, for an unknown cause. So the zero of these shifts is unsure by about that much, and those from the blank were mostly more negative than the measured ones. This layer's mean shift is negative from the blank and positive from the stack with no layer, so the calculation doesn't show which way it moves a threshold.", "threshold_shift_of_all_cells_V": {"mean": -0.129, "standard_error": 0.079, "cells": 127, "mean_from_the_stack_with_no_layer": 0.136}, "r2SCAN": {"vacuum_step_hafnia_less_silica_eV": -0.005, "slab_gap_eV": 2.89, "highest_filled_state_shares": {"O": 0.93, "Si": 0.0, "Hf": 0.06, "Dy": 0.0, "Ta": 0.01}, "lowest_empty_state_shares": {"O": 0.35, "Si": 0.02, "Hf": 0.0, "Dy": 0.01, "Ta": 0.62}, "threshold_shift_V": -1.364, "largest_force_left_eV_per_angstrom": 0.109, "dopants": {"Dy": {"effective_coordination_number": 4.82, "oxygen_bond_angstrom": 2.245, "share_of_its_oxygens_on_Si": 0.33, "share_of_its_oxygens_on_Hf": 0.58}, "Ta": {"effective_coordination_number": 5.09, "oxygen_bond_angstrom": 1.935, "share_of_its_oxygens_on_Si": 0.25, "share_of_its_oxygens_on_Hf": 0.61}}, "Si_O_Si_bridges": 41, "oxygens_on_one_Si": 14, "O_O_bonds": 0}, "structure_from_the_learned_potentials": {"cell_angstrom": [10.5, 10.5, 30.0], "elements": "O O Si O O O O Si Si O O Si O O O Si O O Si Si Si O O Si O O O Si O O Si Si O O O O O Si Si O O O Si Si O O Si O O Si O O O O O O O O O Si O Si Si O O O O Si Si O O Si Hf O O O Hf Hf O O O Hf O Hf O Hf Hf O O Hf Hf O O O O Hf O O O O Hf Hf O Hf Hf O O O O O O O O O Hf Hf Hf Hf O O O O O Hf O O Hf O O O O Hf O O O Hf Hf O O O Hf O O O Dy Ta O O O Dy O O O Ta O Ta Ta O O O O O O Ta O O O Ta O O", "tags": "10001011101011000110110111110011001110110101000100010101111001010000100011221212111121222222212221121212211211221112122212211111111212221122122111111111111111111111111111", "positions_angstrom": [[5.918, 8.733, 11.975], [0.514, 7.755, 8.26], [7.578, 5.099, 6.298], [5.448, 2.96, 7.652], [7.95, 9.597, 13.281], [6.96, 9.418, 6.081], [7.504, 4.128, 14.61], [7.084, 2.583, 11.88], [2.976, 0.332, 9.79], [1.35, 4.02, 5.714], [1.477, 8.769, 17.241], [0.034, 3.964, 6.698], [1.773, 1.09, 10.559], [4.406, 10.29, 13.471], [3.249, 5.728, 5.944], [6.077, 6.374, 8.552], [7.47, 6.648, 5.724], [9.954, 6.112, 10.106], [7.542, 8.968, 11.831], [3.808, 7.034, 6.708], [1.85, 2.419, 11.48], [7.434, 1.897, 10.447], [5.039, 7.69, 5.879], [5.149, 7.079, 17.038], [2.101, 6.058, 9.581], [7.885, 9.893, 10.563], [0.374, 2.593, 12.047], [5.704, 5.455, 11.528], [6.71, 7.757, 7.985], [0.316, 5.029, 7.89], [7.881, 0.632, 9.532], [9.961, 2.729, 13.347], [4.504, 6.445, 8.082], [2.979, 3.756, 7.785], [6.028, 1.877, 12.907], [3.269, 8.215, 12.496], [8.465, 2.545, 12.765], [4.164, 3.02, 8.609], [7.655, 5.545, 13.786], [8.484, 7.689, 11.61], [4.05, 3.232, 5.461], [9.461, 8.917, 15.839], [5.555, 2.891, 6.046], [9.533, 6.467, 11.638], [9.461, 0.794, 8.892], [3.743, 1.508, 9.018], [9.966, 0.881, 7.363], [3.999, 10.117, 10.816], [0.534, 10.145, 7.05], [2.902, 4.169, 6.194], [2.411, 9.718, 8.789], [6.177, 6.256, 10.17], [6.595, 4.036, 5.534], [3.094, 2.204, 12.503], [0.008, 2.388, 7.086], [7.146, 8.917, 17.049], [6.791, 2.584, 17.105], [6.305, 6.016, 12.944], [0.47, 6.826, 12.363], [0.559, 6.25, 8.901], [9.084, 4.483, 6.132], [4.41, 9.336, 12.156], [1.488, 8.949, 7.704], [4.358, 4.133, 9.744], [8.576, 0.774, 6.552], [6.12, 1.372, 5.871], [6.996, 5.216, 7.834], [7.029, 0.372, 6.807], [3.096, 5.009, 10.367], [2.605, 8.134, 6.818], [6.599, 0.377, 8.432], [6.583, 7.89, 6.361], [1.438, 2.182, 19.151], [0.492, 3.862, 18.982], [6.356, 5.604, 24.531], [1.437, 0.356, 22.725], [4.077, 3.899, 20.385], [2.548, 9.102, 23.006], [5.007, 3.326, 14.86], [9.214, 3.854, 22.526], [8.084, 3.782, 19.055], [1.703, 6.739, 17.094], [5.296, 9.112, 20.556], [9.67, 3.975, 20.403], [3.914, 2.106, 24.495], [8.522, 7.366, 16.68], [10.462, 0.352, 24.112], [3.967, 0.356, 22.531], [9.163, 2.105, 24.486], [2.551, 2.105, 23.015], [7.798, 5.603, 23.003], [9.161, 5.608, 24.482], [6.358, 9.098, 24.531], [2.808, 2.12, 20.874], [1.105, 2.104, 24.539], [5.213, 0.35, 24.116], [3.965, 3.852, 22.531], [8.052, 9.157, 20.784], [2.908, 0.295, 18.854], [6.684, 3.851, 22.724], [3.956, 7.333, 20.351], [5.211, 7.35, 24.109], [8.074, 7.267, 18.842], [5.212, 3.851, 24.116], [7.8, 2.102, 23.008], [8.001, 5.619, 20.882], [2.941, 5.547, 20.918], [1.434, 3.853, 22.725], [5.323, 5.772, 20.316], [2.765, 9.16, 20.818], [9.212, 7.352, 22.519], [6.684, 0.352, 22.721], [0.093, 8.857, 20.179], [5.587, 3.819, 18.826], [9.5, 10.214, 14.473], [10.459, 3.853, 24.114], [6.755, 9.259, 19.07], [2.548, 5.605, 23.009], [1.104, 5.606, 24.533], [9.216, 0.357, 22.524], [6.47, 6.054, 17.132], [3.962, 7.351, 22.525], [6.357, 2.1, 24.535], [4.227, 0.376, 20.409], [7.965, 1.997, 20.857], [0.028, 2.085, 20.714], [9.438, 0.353, 20.378], [5.654, 0.522, 18.836], [3.13, 3.331, 18.667], [2.383, 7.382, 19.01], [1.862, 7.128, 15.03], [10.459, 7.353, 24.106], [8.07, 0.532, 18.881], [1.431, 7.354, 22.714], [3.914, 9.101, 24.481], [7.798, 9.102, 23.001], [6.894, 5.455, 19.151], [5.166, 7.832, 18.507], [6.682, 7.352, 22.714], [1.106, 9.1, 24.531], [9.392, 7.268, 20.477], [9.163, 9.104, 24.476], [3.912, 5.606, 24.486], [10.436, 3.909, 14.358], [4.226, 3.962, 16.95], [1.634, 7.864, 13.397], [5.004, 7.96, 15.718], [0.688, 9.409, 13.539], [4.044, 5.626, 11.572], [6.269, 9.538, 15.114], [7.957, 0.925, 15.162], [3.839, 6.086, 17.113], [8.041, 6.708, 14.83], [6.822, 2.124, 19.269], [10.458, 1.508, 14.346], [4.265, 1.744, 13.959], [1.651, 9.326, 19.019], [5.4, 2.164, 20.63], [1.988, 4.525, 16.297], [0.731, 2.096, 17.091], [0.046, 5.767, 20.613], [8.809, 5.362, 12.582], [6.41, 3.988, 11.483], [1.178, 3.006, 15.625], [2.749, 2.057, 15.12], [2.064, 3.84, 10.767], [10.252, 6.512, 17.218], [6.83, 2.434, 15.323], [0.409, 0.361, 18.954], [5.37, 0.984, 15.437]]}, "structure_after_r2SCAN": {"cell_angstrom": [10.5, 10.5, 30.0], "elements": "O O Si O O O O Si Si O O Si O O O Si O O Si Si Si O O Si O O O Si O O Si Si O O O O O Si Si O O O Si Si O O Si O O Si O O O O O O O O O Si O Si Si O O O O Si Si O O Si Hf O O O Hf Hf O O O Hf O Hf O Hf Hf O O Hf Hf O O O O Hf O O O O Hf Hf O Hf Hf O O O O O O O O O Hf Hf Hf Hf O O O O O Hf O O Hf O O O O Hf O O O Hf Hf O O O Hf O O O Dy Ta O O O Dy O O O Ta O Ta Ta O O O O O O Ta O O O Ta O O", "tags": "10001011101011000110110111110011001110110101000100010101111001010000100011221212111121222222212221121212211211221112122212211111111212221122122111111111111111111111111111", "positions_angstrom": [[5.895, 8.845, 12.091], [0.514, 7.755, 8.26], [7.578, 5.099, 6.298], [5.448, 2.96, 7.652], [7.986, 9.719, 13.226], [6.96, 9.418, 6.081], [7.506, 4.302, 14.578], [6.995, 2.631, 11.791], [2.98, 0.332, 9.788], [1.35, 4.02, 5.714], [1.254, 8.996, 17.037], [0.034, 3.964, 6.698], [1.76, 1.058, 10.555], [4.258, 10.418, 13.438], [3.249, 5.728, 5.944], [6.077, 6.374, 8.552], [7.47, 6.648, 5.724], [9.907, 6.134, 10.058], [7.511, 9.05, 11.831], [3.808, 7.034, 6.708], [1.723, 2.43, 11.417], [7.429, 1.981, 10.362], [5.039, 7.69, 5.879], [4.971, 7.289, 16.826], [2.088, 6.071, 9.567], [7.82, 9.958, 10.551], [0.183, 2.618, 11.798], [5.649, 5.502, 11.509], [6.71, 7.757, 7.985], [0.316, 5.029, 7.89], [7.873, 0.674, 9.517], [9.88, 2.844, 13.165], [4.504, 6.445, 8.082], [2.979, 3.756, 7.785], [5.878, 1.896, 12.713], [3.222, 8.293, 12.408], [8.337, 2.626, 12.73], [4.164, 3.02, 8.609], [7.606, 5.687, 13.718], [8.397, 7.751, 11.532], [4.05, 3.232, 5.461], [9.301, 9.124, 15.786], [5.555, 2.891, 6.046], [9.464, 6.546, 11.571], [9.461, 0.794, 8.892], [3.743, 1.508, 9.018], [9.966, 0.881, 7.363], [4.055, 10.158, 10.771], [0.534, 10.145, 7.05], [2.902, 4.169, 6.194], [2.411, 9.718, 8.789], [6.137, 6.308, 10.162], [6.595, 4.036, 5.534], [2.857, 2.301, 12.56], [0.008, 2.388, 7.086], [6.958, 9.16, 16.896], [6.647, 2.799, 16.994], [6.22, 6.086, 12.909], [0.38, 6.96, 12.271], [0.559, 6.25, 8.901], [9.084, 4.483, 6.132], [4.363, 9.422, 12.164], [1.488, 8.949, 7.704], [4.349, 4.141, 9.731], [8.576, 0.774, 6.552], [6.12, 1.372, 5.871], [6.996, 5.216, 7.834], [7.029, 0.372, 6.807], [3.068, 5.0, 10.342], [2.605, 8.134, 6.818], [6.599, 0.377, 8.432], [6.583, 7.89, 6.361], [1.133, 2.458, 18.942], [0.181, 4.125, 18.763], [6.03, 5.883, 24.318], [1.111, 0.635, 22.512], [3.766, 4.177, 20.169], [2.222, 9.382, 22.794], [5.007, 3.491, 14.629], [8.888, 4.133, 22.314], [7.784, 4.073, 18.882], [1.507, 6.951, 16.961], [4.991, 9.385, 20.34], [9.375, 4.247, 20.21], [3.588, 2.385, 24.282], [8.339, 7.559, 16.579], [10.136, 0.631, 23.899], [3.641, 0.636, 22.318], [8.836, 2.384, 24.274], [2.225, 2.384, 22.803], [7.472, 5.882, 22.79], [8.835, 5.887, 24.27], [6.031, 9.378, 24.319], [2.5, 2.394, 20.65], [0.779, 2.383, 24.326], [4.886, 0.629, 23.903], [3.638, 4.132, 22.319], [7.761, 9.43, 20.568], [2.629, 0.562, 18.625], [6.357, 4.13, 22.511], [3.696, 7.592, 20.163], [4.885, 7.63, 23.896], [7.845, 7.497, 18.662], [4.886, 4.131, 23.904], [7.474, 2.382, 22.796], [7.712, 5.904, 20.679], [2.64, 5.818, 20.694], [1.108, 4.133, 22.513], [5.033, 6.015, 20.152], [2.461, 9.445, 20.598], [8.886, 7.631, 22.307], [6.358, 0.631, 22.509], [-0.19, 9.13, 19.959], [5.297, 4.095, 18.59], [9.472, 10.391, 14.428], [10.133, 4.132, 23.902], [6.48, 9.536, 18.886], [2.222, 5.884, 22.796], [0.778, 5.885, 24.32], [8.89, 0.636, 22.311], [6.326, 6.315, 16.904], [3.636, 7.63, 22.312], [6.031, 2.379, 24.322], [3.922, 0.658, 20.201], [7.673, 2.277, 20.662], [-0.27, 2.348, 20.499], [9.158, 0.612, 20.167], [5.369, 0.791, 18.651], [2.838, 3.587, 18.437], [2.16, 7.645, 18.813], [1.734, 7.319, 14.916], [10.133, 7.632, 23.894], [7.791, 0.813, 18.691], [1.105, 7.633, 22.502], [3.588, 9.38, 24.269], [7.472, 9.381, 22.788], [6.597, 5.739, 18.968], [4.984, 8.011, 18.317], [6.356, 7.632, 22.501], [0.78, 9.379, 24.319], [9.13, 7.528, 20.294], [8.837, 9.383, 24.264], [3.586, 5.885, 24.274], [10.409, 4.084, 14.061], [3.976, 4.138, 16.721], [1.549, 8.023, 13.283], [4.85, 8.184, 15.513], [0.613, 9.573, 13.438], [3.988, 5.629, 11.55], [6.206, 9.709, 14.954], [7.92, 1.12, 15.061], [3.674, 6.283, 16.91], [7.977, 6.916, 14.677], [6.537, 2.399, 19.099], [10.458, 1.684, 14.192], [4.186, 1.891, 13.905], [1.379, 9.602, 18.806], [5.093, 2.454, 20.431], [1.765, 4.79, 16.117], [0.46, 2.373, 16.86], [-0.228, 6.026, 20.434], [8.72, 5.441, 12.49], [6.375, 4.058, 11.421], [1.068, 3.224, 15.431], [2.778, 2.367, 15.198], [2.029, 3.815, 10.664], [10.063, 6.72, 17.091], [6.785, 2.615, 15.233], [0.121, 0.626, 18.717], [5.33, 1.163, 15.331]]}, "notes_on_the_results": {"known_limit": "Where our DFT code holds a lanthanide's 4f shell in the core, it uses pslibrary's PAW files with an added f projector. That projector was set by agreement with VASP, so a repeat in VASP isn't wholly independent. "}, "run_times": ["melt and quench of 2 cells with the learned potential PET-MAD, 64 runs (170 atoms): 2,599 to 6,915 s each on 4 vCPUs (AMD EPYC, Intel Xeon).", "r²SCAN relaxation in our DFT code, 128 runs (170 atoms): 125 to 1,267 s each on 16 vCPUs (AMD EPYC, Intel Xeon).", "HSE06 single point in our DFT code, 4 runs (170 atoms): 543 to 1,200 s each on 16 vCPUs (AMD EPYC, Intel Xeon)."]}